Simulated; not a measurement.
{"formula": "Mn2N", "space_group": "Cmcm", "property": "orbital make-up of the electronic states", "method": {"name": "r²SCAN, with Löwdin's projections of the states", "program": "our DFT code", "known_error": "In our tests on 61 crystals, our DFT code and VASP agreed within 0.05 eV on a centre and 1 point on a share nine times in ten, but another choice of orbitals often changes a share by 10 to 60% of itself, and typically moves a centre by 0.1 eV, or by 0.3 for an early metal's d and 0.7 for a metal's p."}, "notes": ["Our DFT code projects the states on free atoms' orbitals, made orthogonal by Löwdin's method, and our own script averages over energy, so counts and shares are approximate.", "A shell's centre is the mean energy of the middle 80% of its filled states, over all its element's atoms, and its marks are the means around their 10% and 90% points. Its count includes its share of the bonds, so a formally empty shell has one too.", "What a shell has below the lowest energy that is counted, as in the 2s bands of N, O and F, is left out, so its count can be short.", "Energies are from the Fermi level, and states are counted down to −12 eV. A shell may have gaps between its marks, so its centre is a mean and needn't be a level. Weight in a distant band can pull a mark far out, and the centre too.", "Densities of states are of both spins, and are converged to about 5%, except beside narrow peaks and in dips. Those at the Fermi level are averaged over about 0.1 eV, so beside a steep edge they take in its tail.", "The rest of the states lies in shells that aren't named, such as most elements' outer s, or in no orbital, as between the atoms. Most metals' empty p shells aren't projected on, so their neighbours' counts and shares take in part of that weight.", "The remaining notes are on the crystal's structure and ground state.", "r²SCAN can give a metal moments that are too large, or that the real one lacks, and can choose the wrong order.", "r²SCAN's large moments on Mn made several metals' volumes over 5% too large in our tests."], "caution": "The crystal's structure or ground state is in some doubt; see the notes after the results.", "values": {"filled_shells": {"Mn 3d": {"electrons_per_atom": 5.4, "centre_eV": -3.52, "lower_mark_eV": -5.9, "upper_mark_eV": -1.5}, "N 2p": {"electrons_per_atom": 4.4, "centre_eV": -5.04, "lower_mark_eV": -7.2, "upper_mark_eV": -1.7}}, "states_at_the_fermi_level_per_eV_per_atom": null, "mean_states_per_eV_per_atom_in_ranges_from_the_fermi_level": {"−1.5 to 0 eV": 0.37, "−0.3 to 0 eV": 0.065, "0 to 0.3 eV": 0.34, "0 to 1.5 eV": 0.72}, "shares_at_the_fermi_level_percent": {"Mn 3d": 73, "N 2p": 11, "the rest": 17}, "states_at_the_fermi_level_per_eV_per_atom_of_its_element": null}, "structure": {"cell": {"a": 2.973, "b": 4.792, "c": 9.333}, "sites": [["Mn", "8f", 0, 0.1882, 0.1165], ["N", "4c", 0, 0.5188, 0.25]], "relaxed_in": "r²SCAN", "starting_structure": "a calculated one from the Alexandria database"}, "ground_state": {"method": "r²SCAN", "program": "our DFT code", "energy_above_hull_meV_per_atom": 61, "magnetic_order": "antiferromagnetic"}, "notes_on_the_results": {"notes": ["No value is given for the states at the Fermi level, since the states vary too steeply with energy there for an average to describe them.", "Within 1.5 eV of the Fermi level the density of states, per eV and atom and averaged over about 0.1 eV, is highest (1.38) at +1.40 eV. Within 1.5 eV of the Fermi level it is lowest (0.062) at −0.15 eV.", "The remaining notes are on the crystal's structure and ground state.", "The crystal's relaxation began in space group P6_3/mmc with 6 atoms in the primitive cell, and didn't keep that symmetry.", "Another structure of this formula, one built by analogy in space group P4_2/mnm, lies 56 meV per atom below the crystal.", "Another structure of this formula, one from the Materials Project in space group Pbcn, lies 24 meV per atom below the crystal.", "The ground state's bands, in r²SCAN, touch or overlap only slightly, and that functional can close a real gap."]}, "run_times": {"this_property": ["Our DFT code, r²SCAN single point with density of states (12 atoms, 384 k-points, 2,156-point k-mesh for the density of states, spin-polarised): 9.7 min on 4 vCPUs (Intel Xeon)."]}}